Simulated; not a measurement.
{"formula": "Y4ZnIn", "space_group": "P4/mmm", "property": "altermagnetism and spin splitting", "method": {"name": "r²SCAN", "program": "dft", "known_error": "Its classing of a given order agreed with a second analysis for all 137 antiferromagnets in our tests, so it is as sure as the calculated order and structure."}, "notes": ["The remaining notes are on the crystal's structure and ground state.", "r²SCAN can give a metal moments that are too large, or that the real one lacks, and can choose the wrong order."], "structure": {"cell": {"a": 3.666, "c": 12.418}, "sites": [["Y", "2g", 0, 0, 0.3412], ["Y", "2h", 0.5, 0.5, 0.1399], ["Zn", "1a", 0, 0, 0], ["In", "1d", 0.5, 0.5, 0.5]], "relaxed_in": "r²SCAN", "starting_structure": "a calculated one from the Alexandria database"}, "values": {"is_altermagnet": false, "largest_spin_moment_within_a_sphere_μB": 0.34}, "ground_state": {"method": "r²SCAN", "program": "dft", "energy_above_hull_meV_per_atom": 53, "magnetic_order": "antiferromagnetic"}, "notes_on_the_results": {"notes": ["In the calculated order, spins are opposed in all of the Y2–Y2 pairs at 3.47 Å and in none of the Y1–Y2 pairs at 3.60 Å. An element's sites are numbered as they come in the structure. The real crystal's pattern can be another.", "It isn't an altermagnet, since an inversion takes one spin's atoms to the other's, which makes the two spins' bands the same at every k-point. None of the orders that were searched is one."]}}